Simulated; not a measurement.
{"formula": "Cs2ZnBr4", "space_group": "P2_1/m", "property": "refractive index and optical absorption", "method": {"name": "r²SCAN+rVV10 by independent particles, moved to HSE06's gap, without excitons, local fields, phonons or spin–orbit coupling", "program": "dft", "known_error": "In our tests on 54 crystals with direct gaps over 1.2 eV, it missed the refractive index measured below the gap by 3% on average, while Abbe numbers were about a quarter too high, and absorption near the edge was often only half the measured."}, "notes": ["The onsets rest on HSE06's gap, which is too narrow in such halides, and leave out excitons, which lower a real edge and so take back part of that error. In our tests on five, that gap lay from 1.5 eV under the measured edge of absorption to 0.3 above it.", "The remaining notes are on the crystal's structure and ground state.", "The gap of a halide in r²SCAN+rVV10 is typically 25 to 35% too narrow, by our tests."], "caution": "Some of these results are doubtful; see the notes after them.", "structure": {"cell": {"a": 7.154, "b": 7.533, "c": 10.225, "beta": 110.48}, "sites": [["Cs", "2e", 0.1587, 0.25, 0.3967], ["Cs", "2e", 0.3028, 0.25, 0.9702], ["Zn", "2e", 0.6676, 0.25, 0.7685], ["Br", "2e", 0.8344, 0.25, 0.023], ["Br", "2e", 0.9021, 0.25, 0.6494], ["Br", "4f", 0.4561, 0.5064, 0.7081]], "relaxed_in": "r²SCAN+rVV10", "starting_structure": "a guess, made by putting other elements into another crystal's structure, and relaxing or resizing it with learned potentials"}, "values": {"refractive_index_at_long_wavelengths": 1.74, "electronic_permittivity": 3.02, "refractive_index_at_589_nm": 1.77, "birefringence_at_long_wavelengths": 0.007, "birefringence_at_589_nm": 0.007, "abbe_number": 35, "onset_of_direct_absorption_at_1_per_μm_eV": 5.1, "onset_above_band_gap_eV": 0.09, "onset_of_direct_absorption_at_10_per_μm_eV": 5.79, "direct_absorption_at_589_nm_per_μm": 0, "efficiency_of_an_ideal_solar_cell_0.5_μm_thick_by_direct_absorption_percent": 0.0}, "ground_state": {"method": "r²SCAN+rVV10", "program": "dft", "energy_above_hull_meV_per_atom": 0, "magnetic_order": "none"}, "notes_on_the_results": {"notes": ["Every transition is moved up by 0.69 eV, which makes the least direct gap 5.02 eV, as in HSE06. That is also its band gap.", "The transition across r²SCAN+rVV10's least direct gap, at Γ, is allowed: its Kane energy 2|p|²/m is 2.25 eV, as a mean over polarisations.", "Some polarisation reaches 1 per μm at 5.03 eV, and at 5.39 eV all of them do, a spread of 0.36 eV. The first polarisation lies along b and the last at 31° from a, 90° apart.", "Up to 12 eV, the mean ε₂, smoothed by 0.1 eV, has peaks of 1.9 at 6.7 eV and 4.8 at 8.0 eV.", "Spin–orbit coupling, which is left out, narrows the band gap by 0.08 eV, and may move the onsets by as much."]}, "run_times": {"this_property": ["HSE06 single point with band energies (14 atoms, 12 k-points, bands at 6 k-points): 22 s on 16 vCPUs (Intel Xeon).", "r²SCAN+rVV10 single point with independent-particle optics (14 atoms, 36 k-points, 146 bands, k·p interpolation between the k-points): 1.7 min on 4 vCPUs (Intel Xeon).", "r²SCAN+rVV10 single point with independent-particle optics (14 atoms, 36 k-points, 1 k-point for the optics, 41 empty bands): 61 s on 4 vCPUs (Intel Xeon).", "Together these used 17 vCPU-minutes."]}}